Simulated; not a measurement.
{"formula": "Ba2PbPuO6", "space_group": "Fm-3m", "property": "electric field gradients and quadrupole couplings", "method": {"name": "r²SCAN+U (U = 1 eV on Pu)", "program": "dft", "known_error": "In our tests on 74 crystals, none a known magnet or with a U, 83 quadrupole couplings lay typically 10% from the measured ones, but small ones can be far off, and in four salts with nearly degenerate d orbitals Fe's Mössbauer splittings were mostly 1.6 to 3 times too large."}, "notes": ["The gradients are for atoms at rest. Vzz is the tensor's principal value of largest size. A coupling is the size of eQVzz/h, for the isotope's tabulated quadrupole moment Q (Stone, IAEA, INDC(NDS)-0833, 2021).", "Spin–orbit coupling is left out, which can move the gradients at and beside Pb and Pu. In our tests it moved some heavy elements' by next to nothing, and Bi's in Bi₂Se₃ by over half.", "We haven't compared a gradient at Pb with measurement, so the known error doesn't cover it.", "The gradients are those of the magnetic state, whose order, uneven filling of the orbitals or slight distortion can give a site a gradient or an asymmetry that the structure's symmetry forbids. Where it makes a site's atoms differ, the largest is given. An NQR line leaves out the hyperfine field of that order, which would split it.", "The remaining notes are on the crystal's structure and ground state.", "With spin–orbit coupling a gap in r²SCAN+U is usually too narrow, so it needn't be nearer the real one than the gap without.", "r²SCAN+U can choose the wrong magnetic order, or give one to a crystal that really has none."], "caution": "The crystal's structure or ground state is in some doubt; see the notes after the results.", "structure": {"cell": {"a": 8.706}, "sites": [["Ba", "8c", 0.25, 0.25, 0.25], ["Pb", "4a", 0, 0, 0], ["Pu", "4b", 0.5, 0.5, 0.5], ["O", "24e", 0.2479, 0, 0]], "relaxed_in": "r²SCAN+U (U = 1 eV on Pu)", "starting_structure": "a calculated one from the Open Quantum Materials Database"}, "values": {"sites": {"Ba": {"Vzz_1e21_V_per_m2": 0.3, "asymmetry": 0.0, "isotope": "137Ba", "quadrupole_coupling_size_MHz": 1.68, "highest_NQR_line_MHz": 0.842}, "Pb": {"Vzz_1e21_V_per_m2": 0.78, "asymmetry": 0.0}, "Pu": {"Vzz_1e21_V_per_m2": null}, "O": {"Vzz_1e21_V_per_m2": 5.87, "asymmetry": 0.1, "Vzz_axis": "along ⟨100⟩ (along its bonds to Pb and Pu)", "isotope": "17O", "quadrupole_coupling_size_MHz": 3.63, "highest_NQR_line_MHz": 1.09}}}, "ground_state": {"method": "r²SCAN+U", "program": "dft", "energy_above_hull_meV_per_atom": 7, "magnetic_order": "ferromagnetic"}, "notes_on_the_results": {"notes": ["In 10²¹ V/m², Vzz comes out as −13.3 (asymmetry 0.00) at Pu. That isn't given as a value, since the f shell may be partly filled, and this calculation can't be relied on for which of its orbitals are filled.", "Among the atoms of O, Vzz lies along 3 different directions.", "By Löwdin's projections, O's p orbital along the axis of Vzz holds 1.52 electrons, and the two across it 1.71 each on average. These counts move charge from anions to cations, so they compare only between sites with like neighbours, and to about 0.03 electron. In our tests an imbalance of under 0.2 electron followed the gradient poorly.", "The remaining notes are on the crystal's structure and ground state.", "The ground state's moments on plutonium are the spins alone, without the orbital moments that spin–orbit coupling brings. The real moments on plutonium, and their order, may be quite different, or they may vanish.", "An order of the f orbitals strains the crystal by up to 0.4% and shifts atoms by up to 0.01 Å, which is averaged out in the structure that is given.", "The electrons with a U may settle in several states, and this is the lowest that a search found in this cell."]}, "run_times": {"this_property": ["r²SCAN+U single point with electric field gradients (10 atoms, 8×8×8 k-mesh, spin-polarised): 30 s on 16 vCPUs (Intel Xeon).", "r²SCAN+U single point (10 atoms, 8×8×8 k-mesh, spin-polarised): 23 s on 16 vCPUs (Intel Xeon).", "Together these used 14 vCPU-minutes."]}}